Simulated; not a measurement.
{"material": "amorphous SiO₂/largely crystalline HfO₂ with an oxide layer of 75% Eu and 25% Pr", "family": "dipole layers between amorphous silica and largely crystalline hafnia", "design": {"dopant": "Eu", "codopant": "Pr", "share": 25}, "added_cations_1e14_per_cm2": {"Eu": 5.44, "Pr": 1.81}, "method": "Learned potentials made this structure. NEP89 quenched the two films, and PET-MAD relaxed them, and then, with every mass set to 25 u, melted the middle of the stack at 5000 K, held it at 3200 K for 4.5 ps, cooled it to 1400 K in 9 ps and then to 100 K, and relaxed it. r²SCAN in VASP at 420 eV (PAW, Γ point, dipole correction) then relaxed it for up to 12 steps, towards 0.12 eV/Å. Atoms tagged 0 stayed where the potentials put them, and those tagged 2 moved as one body. A threshold shift is the vacuum step of a blank, which is the same stack with a layer of HfO₂, less this stack's. The learned potential is poor for open 4f shells, so it melted Y in place of Eu, and only the DFT relaxation tells the two apart. There Eu is trivalent, with its 4f electrons held in the core, so their levels are left out of the gap. The learned potential is poor for open 4f shells, so it melted La in place of Pr, and only the DFT relaxation tells the two apart. There Pr is trivalent, with its 4f electrons held in the core, so their levels are left out of the gap. Our DFT code has no PAW file of Eu, Gd or Yb with 4f in the core, so VASP calculated these cells. The undoped ones are our DFT code's.", "check_against_measurements": "This method missed its check: for six elements, differences between mean shifts were 0.32 V off, where 0.25 was allowed and predicting no change gives 0.44. That supports a large change's direction, and not its size. The other quantities are unchecked. No measured shift was compared for Eu. No measured shift was compared for Pr.", "limits": "There is no silicon channel, gate metal or fixed charge, and the layer was put at the interface by hand. The potentials have no explicit long-range electrostatics. PET-MAD's energies favour large dipoles more than r²SCAN's do, so it probably exaggerates differences between layers. The slab's free faces can set its gap. The melt's height is fixed by an assumed volume for each oxide, which the added thickness mostly repeats.", "note": "This is one small glass. Its step scatters from glass to glass by 0.6 to 1.2 V, depending on the layer, so only the mean of many is a prediction. A state's shares are of its weight inside VASP's PAW spheres, and another division would give other shares.", "caution": "Some of these results are doubtful; see the notes after them.", "zero_of_the_shifts": "The blank only adds HfO₂ to HfO₂, which should shift nothing, yet its vacuum step lies 0.26 ± 0.05 V from that of the stack with no layer, for an unknown cause. So the zero of these shifts is unsure by about that much, and those from the blank were mostly more negative than the measured ones.", "threshold_shift_of_all_cells_V": {"mean": -0.383, "standard_error": 0.066, "cells": 128, "mean_from_the_stack_with_no_layer": -0.118}, "r2SCAN": {"vacuum_step_hafnia_less_silica_eV": -1.214, "slab_gap_eV": 4.378, "highest_filled_state_shares": {"O": 0.91, "Si": 0.0, "Hf": 0.01, "Eu": 0.07, "Pr": 0.01}, "lowest_empty_state_shares": {"O": 0.14, "Si": 0.0, "Hf": 0.85, "Eu": 0.0, "Pr": 0.0}, "threshold_shift_V": -0.412, "largest_force_left_eV_per_angstrom": 0.119, "dopants": {"Eu": {"effective_coordination_number": 5.1, "oxygen_bond_angstrom": 2.308, "share_of_its_oxygens_on_Si": 0.48, "share_of_its_oxygens_on_Hf": 0.52}, "Pr": {"effective_coordination_number": 4.49, "oxygen_bond_angstrom": 2.321, "share_of_its_oxygens_on_Si": 0.7, "share_of_its_oxygens_on_Hf": 0.0}}, "Si_O_Si_bridges": 40, "oxygens_on_one_Si": 16, "O_O_bonds": 0}, "structure_from_the_learned_potentials": {"cell_angstrom": [10.5, 10.5, 30.0], "elements": "O Si O O O O O O O O O O O Si Si Si O O Si Si O O O O Si Si O Si Si O Si O Si O O O O Si O Si Si O O O Si O O O O O Si O O O O O O O Si O Si O Si O O Si Si Si Si O O O O Hf O O O Hf O O O Hf O O Hf O O Hf Hf O O Hf O O O O Hf O O O O Hf Hf O Hf O Hf Hf O Hf O O O Hf O O Hf O O Hf O O O Hf Hf O Hf O O O O Hf Hf O O Hf O O O O O Hf O O Eu O O O O Eu O O O O O Eu Pr Eu Pr O O Eu Eu O", "tags": "10011000111011110011001000001110011011000111110101101001111000011100110012112122211122112221111112212122222121121222112122112111221221122111222111111111111111111111", "positions_angstrom": [[5.41, 8.684, 13.158], [8.002, 7.991, 6.351], [7.133, 3.147, 7.722], [7.648, 6.88, 9.879], [1.39, 6.552, 10.913], [8.863, 3.274, 5.814], [6.727, 7.056, 5.964], [1.797, 2.548, 8.801], [9.806, 8.376, 14.609], [4.222, 5.398, 13.01], [3.136, 4.458, 10.86], [3.029, 1.208, 6.887], [1.967, 7.96, 14.96], [4.862, 10.086, 12.518], [9.468, 4.972, 14.003], [5.463, 9.674, 16.932], [7.755, 9.486, 5.689], [6.931, 1.698, 5.465], [4.563, 4.614, 11.656], [0.986, 8.14, 10.735], [6.109, 5.636, 8.097], [7.339, 0.576, 7.825], [8.523, 6.063, 13.372], [2.779, 5.827, 8.702], [5.842, 5.8, 6.51], [6.678, 1.872, 8.592], [9.803, 2.257, 8.27], [6.895, 0.259, 6.266], [3.871, 8.865, 9.744], [0.288, 5.764, 14.781], [7.403, 3.352, 15.734], [10.271, 7.116, 8.482], [10.006, 3.238, 6.951], [10.153, 3.889, 12.987], [6.11, 0.698, 12.38], [5.298, 10.439, 6.269], [5.262, 3.13, 11.975], [6.542, 2.135, 11.709], [10.113, 4.796, 7.397], [2.876, 5.554, 7.103], [8.895, 7.682, 9.14], [6.943, 1.968, 10.153], [3.812, 0.272, 13.527], [4.251, 9.752, 11.055], [0.399, 7.403, 15.228], [7.928, 2.669, 12.349], [8.03, 8.326, 7.935], [0.634, 4.415, 9.834], [1.516, 6.285, 6.518], [5.67, 5.346, 10.7], [9.567, 2.481, 12.354], [4.183, 9.732, 8.434], [0.259, 0.26, 15.954], [0.881, 2.665, 6.302], [4.234, 6.1, 6.379], [9.842, 8.411, 10.326], [2.257, 8.601, 9.74], [1.182, 8.902, 12.115], [1.987, 5.308, 10.066], [3.01, 3.944, 6.909], [10.464, 6.344, 7.058], [6.355, 4.455, 5.694], [4.367, 0.51, 7.472], [5.963, 3.767, 15.095], [10.233, 2.242, 10.856], [6.081, 6.415, 9.555], [2.219, 2.569, 7.221], [7.271, 3.165, 6.109], [0.335, 2.843, 9.491], [4.95, 7.608, 9.651], [9.401, 7.14, 6.052], [5.075, 1.674, 8.375], [3.959, 9.832, 20.454], [9.204, 10.0, 24.107], [6.168, 6.845, 18.58], [1.884, 9.44, 18.0], [5.704, 8.536, 22.714], [9.218, 5.67, 20.424], [2.204, 0.759, 22.527], [2.205, 3.284, 22.716], [7.454, 0.793, 24.483], [7.476, 8.319, 19.128], [6.015, 6.656, 15.205], [0.486, 9.838, 20.327], [7.453, 7.418, 23.004], [3.952, 6.044, 24.475], [3.313, 5.954, 16.196], [4.016, 2.89, 18.93], [2.204, 10.001, 24.109], [3.955, 8.852, 24.535], [9.202, 0.754, 22.524], [5.66, 0.412, 20.379], [7.543, 1.877, 20.877], [5.797, 1.832, 18.935], [9.325, 4.138, 19.04], [7.418, 7.208, 20.869], [7.49, 3.144, 19.181], [3.954, 0.794, 24.479], [2.204, 8.534, 22.716], [3.89, 3.294, 16.968], [5.705, 6.01, 22.522], [2.128, 5.902, 20.452], [3.954, 2.169, 23.008], [9.204, 3.279, 22.719], [5.704, 4.753, 24.104], [7.451, 3.604, 24.534], [3.952, 7.42, 23.006], [0.614, 3.206, 19.283], [7.453, 8.852, 24.53], [2.593, 7.762, 17.023], [2.277, 1.602, 18.954], [0.455, 3.601, 24.534], [5.255, 4.438, 19.17], [5.705, 10.002, 24.107], [9.206, 8.531, 22.716], [0.451, 6.042, 24.484], [9.162, 0.49, 20.334], [3.97, 6.724, 20.855], [9.207, 6.003, 22.523], [2.299, 0.324, 20.497], [2.198, 6.008, 22.525], [3.955, 3.603, 24.533], [7.42, 4.648, 20.58], [0.315, 8.289, 18.954], [0.454, 7.414, 23.009], [8.914, 1.625, 18.664], [5.79, 5.947, 20.37], [2.018, 6.951, 18.773], [0.455, 8.85, 24.535], [7.453, 6.045, 24.475], [9.114, 9.522, 18.555], [2.204, 4.752, 24.107], [7.453, 2.166, 23.009], [0.479, 4.683, 20.754], [2.489, 4.194, 19.422], [0.454, 2.166, 23.008], [5.704, 3.286, 22.713], [7.446, 9.822, 20.557], [0.455, 7.212, 20.806], [0.344, 1.863, 20.805], [5.707, 0.76, 22.527], [9.204, 4.751, 24.107], [0.452, 0.791, 24.479], [0.904, 3.035, 17.28], [4.163, 7.115, 14.235], [9.962, 1.215, 13.213], [4.534, 0.481, 16.578], [8.734, 4.095, 15.166], [4.411, 8.455, 16.58], [2.006, 4.109, 15.853], [5.921, 9.648, 18.53], [3.983, 1.902, 20.871], [6.92, 9.469, 16.188], [0.453, 7.446, 16.858], [7.48, 1.753, 15.697], [5.434, 5.301, 16.831], [1.172, 10.414, 13.724], [4.674, 1.918, 14.949], [7.53, 7.932, 14.095], [7.2, 3.896, 17.284], [2.494, 2.178, 14.99], [8.774, 0.342, 16.687], [2.006, 0.977, 16.869], [9.138, 7.035, 18.934]]}, "structure_after_r2SCAN": {"cell_angstrom": [10.5, 10.5, 30.0], "elements": "O Si O O O O O O O O O O O Si Si Si O O Si Si O O O O Si Si O Si Si O Si O Si O O O O Si O Si Si O O O Si O O O O O Si O O O O O O O Si O Si O Si O O Si Si Si Si O O O O Hf O O O Hf O O O Hf O O Hf O O Hf Hf O O Hf O O O O Hf O O O O Hf Hf O Hf O Hf Hf O Hf O O O Hf O O Hf O O Hf O O O Hf Hf O Hf O O O O Hf Hf O O Hf O O O O O Hf O O Eu O O O O Eu O O O O O Eu Pr Eu Pr O O Eu Eu O", "tags": "10011000111011110011001000001110011011000111110101101001111000011100110012112122211122112221111112212122222121121222112122112111221221122111222111111111111111111111", "positions_angstrom": [[5.74, 8.617, 12.876], [8.002, 7.991, 6.351], [7.133, 3.147, 7.722], [7.65, 6.874, 9.87], [1.405, 6.535, 10.911], [8.863, 3.274, 5.814], [6.727, 7.056, 5.964], [1.797, 2.548, 8.801], [9.878, 8.389, 14.85], [4.234, 5.326, 13.021], [3.156, 4.427, 10.848], [3.029, 1.208, 6.887], [2.167, 8.038, 14.91], [5.063, 10.019, 12.435], [9.752, 5.03, 13.893], [5.825, 9.605, 16.741], [7.755, 9.486, 5.689], [6.931, 1.698, 5.465], [4.584, 4.588, 11.646], [0.991, 8.122, 10.771], [6.109, 5.636, 8.097], [7.339, 0.576, 7.825], [8.818, 6.074, 13.186], [2.779, 5.827, 8.702], [5.842, 5.8, 6.51], [6.678, 1.872, 8.592], [9.803, 2.257, 8.27], [6.895, 0.259, 6.266], [3.896, 8.868, 9.744], [0.552, 5.857, 14.635], [7.821, 3.312, 15.661], [10.271, 7.116, 8.482], [10.006, 3.238, 6.951], [10.376, 3.858, 12.93], [6.189, 0.762, 12.414], [5.298, 10.439, 6.269], [5.351, 3.134, 11.98], [6.66, 2.177, 11.703], [10.113, 4.796, 7.397], [2.876, 5.554, 7.103], [8.895, 7.682, 9.14], [6.989, 1.966, 10.142], [4.004, -0.016, 13.55], [4.349, 9.808, 11.001], [0.624, 7.454, 15.21], [8.062, 2.677, 12.331], [8.03, 8.326, 7.935], [0.637, 4.404, 9.834], [1.516, 6.285, 6.518], [5.67, 5.344, 10.693], [9.705, 2.457, 12.366], [4.183, 9.732, 8.434], [0.776, 0.12, 15.756], [0.881, 2.665, 6.302], [4.234, 6.1, 6.379], [9.851, 8.404, 10.325], [2.283, 8.621, 9.811], [1.149, 8.846, 12.171], [1.998, 5.289, 10.066], [3.01, 3.944, 6.909], [10.464, 6.344, 7.058], [6.355, 4.455, 5.694], [4.367, 0.51, 7.472], [6.39, 3.696, 14.976], [10.304, 2.181, 10.849], [6.085, 6.412, 9.552], [2.219, 2.569, 7.221], [7.271, 3.165, 6.109], [0.34, 2.832, 9.488], [4.957, 7.605, 9.648], [9.401, 7.14, 6.052], [5.075, 1.674, 8.375], [4.38, 9.666, 20.213], [9.586, 9.741, 23.923], [6.528, 6.741, 18.443], [2.27, 9.352, 18.051], [6.086, 8.278, 22.53], [9.577, 5.45, 20.25], [2.586, 0.501, 22.343], [2.587, 3.026, 22.532], [7.837, 0.535, 24.299], [7.864, 8.154, 19.014], [6.243, 6.643, 15.008], [0.837, 9.63, 20.269], [7.835, 7.159, 22.82], [4.334, 5.786, 24.291], [3.575, 5.941, 16.09], [4.398, 2.752, 18.765], [2.586, 9.743, 23.925], [4.337, 8.593, 24.351], [9.584, 0.495, 22.34], [6.052, 0.266, 20.192], [7.94, 1.668, 20.705], [6.186, 1.737, 18.786], [9.731, 3.957, 18.865], [7.799, 7.0, 20.718], [7.958, 2.908, 18.989], [4.336, 0.535, 24.295], [2.586, 8.276, 22.532], [4.209, 3.148, 16.79], [6.087, 5.752, 22.338], [2.508, 5.706, 20.284], [4.336, 1.91, 22.824], [9.586, 3.021, 22.535], [6.086, 4.495, 23.92], [7.833, 3.345, 24.35], [4.335, 7.162, 22.822], [1.009, 3.016, 19.141], [7.835, 8.593, 24.346], [2.9, 7.711, 16.942], [2.65, 1.479, 18.839], [0.837, 3.342, 24.35], [5.461, 4.381, 19.001], [6.087, 9.744, 23.923], [9.588, 8.272, 22.532], [0.833, 5.783, 24.3], [9.553, 0.285, 20.181], [4.34, 6.545, 20.709], [9.59, 5.745, 22.339], [2.677, 0.091, 20.27], [2.58, 5.75, 22.341], [4.337, 3.345, 24.349], [7.766, 4.448, 20.324], [0.674, 8.109, 18.902], [0.836, 7.156, 22.825], [9.356, 1.427, 18.51], [6.155, 5.776, 20.199], [2.389, 6.818, 18.658], [0.837, 8.592, 24.351], [7.836, 5.786, 24.291], [9.507, 9.339, 18.435], [2.586, 4.494, 23.923], [7.835, 1.908, 22.825], [0.85, 4.492, 20.578], [2.853, 4.012, 19.278], [0.836, 1.907, 22.824], [6.086, 3.027, 22.529], [7.811, 9.637, 20.406], [0.823, 6.983, 20.671], [0.718, 1.657, 20.645], [6.089, 0.501, 22.343], [9.586, 4.493, 23.923], [0.834, 0.533, 24.295], [1.296, 2.908, 17.131], [4.352, 7.195, 14.112], [10.109, 1.203, 13.235], [4.938, 0.45, 16.439], [9.068, 4.211, 15.126], [4.699, 8.431, 16.465], [2.262, 4.074, 15.621], [6.405, 9.559, 18.293], [4.382, 1.697, 20.689], [7.181, 9.416, 15.845], [0.795, 7.366, 16.835], [8.031, 1.733, 15.612], [5.734, 5.249, 16.691], [1.509, 10.536, 13.578], [5.043, 1.897, 14.746], [7.764, 7.898, 13.932], [7.544, 3.813, 17.209], [2.825, 2.144, 14.712], [9.212, 0.077, 16.41], [2.508, 0.894, 16.718], [9.5, 6.862, 18.82]]}, "notes_on_the_results": {"known_limit": "Where our DFT code holds a lanthanide's 4f shell in the core, it uses pslibrary's PAW files with an added f projector. That projector was set by agreement with VASP, so a repeat in VASP isn't wholly independent. "}, "run_times": ["melt and quench of 2 cells with the learned potential PET-MAD, 64 runs (164 atoms): 2,054 to 5,279 s each on 4 vCPUs (AMD EPYC, Intel Xeon).", "r²SCAN relaxation in VASP, 128 runs (164 atoms): 1,186 to 5,922 s each on 16 vCPUs (AMD EPYC, Intel Xeon).", "HSE06 single point in VASP, 4 runs (164 atoms): 1,214 to 2,394 s each on 16 vCPUs (AMD EPYC)."]}